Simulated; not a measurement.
{"formula": "Np2Pd2In", "space_group": "P4/mbm", "property": "a calculation that gave no result", "of": {"calculation": "small strains"}, "method": {"name": "small strains, for the crystal as relaxed in r²SCAN", "program": "The DFT code for the ground state"}, "notes": ["The remaining notes are on the crystal's structure and ground state.", "A partly filled 5f shell has several states in r²SCAN, and a calculation can end in one that is up to 0.1 eV per atom above the lowest, with another gap and another ranking of the magnetic orders. In our tests, r²SCAN's volumes for metals with moments on uranium, plutonium or americium ran from 6% too small to 15% too large.", "The ground state's moments on neptunium are the spins alone, without the orbital moments that spin–orbit coupling brings. The real moments on neptunium, and their order, may be quite different, and in many such metals they vanish.", "DFT can miss strong correlation in the 5f bands of neptunium, so the real states at the Fermi level may be quite different.", "r²SCAN can give a metal moments that are too large, or that the real one lacks, and can choose the wrong order."], "caution": "The crystal's structure or ground state is in some doubt; see the notes after the results.", "structure": {"cell": {"a": 7.738, "c": 3.858}, "sites": [["Np", "4g", 0.1762, 0.6762, 0], ["Pd", "4h", 0.3723, 0.8723, 0.5], ["In", "2b", 0, 0, 0.5]], "relaxed_in": "r²SCAN", "starting_structure": "a calculated one from the Materials Project"}, "ground_state": {"method": "r²SCAN", "program": "dft", "energy_above_hull_meV_per_atom": 0, "magnetic_order": "antiferromagnetic"}, "notes_on_the_results": {"notes": ["A strained cell's electrons did not reach self-consistency.", "The remaining notes are on the crystal's structure and ground state.", "In its magnetic order, a distortion strains the crystal by up to 0.3%, which is averaged out in the structure that is given."]}, "run_times": {"this_calculation": ["r²SCAN relaxation in a fixed cell for the elastic constants (20 atoms, 7×7×7 k-mesh, spin-polarised, 4 steps): 20 min on 16 vCPUs (AMD EPYC).", "r²SCAN relaxation in a fixed cell for the elastic constants, with its SCF unconverged, 4 runs (20 atoms, 7×7×7 k-mesh, spin-polarised): 11 to 23 min each on 16 vCPUs (AMD EPYC), summing to 64 min.", "Together these used 22 vCPU-hours."]}}